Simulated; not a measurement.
{"material": "amorphous Hf₉₁Sc₉ oxynitride with 44% N", "family": "amorphous high-κ oxides", "design": {"base": "Hf", "second": "Sc", "second_percent": 9, "third": null, "third_percent": 0, "fourth": null, "fourth_percent": 0, "nitrogen": 44}, "nominal_atomic_percent": {"Hf": 34.97, "N": 27.09, "O": 34.48, "Sc": 3.46}, "method": "One cell of this glass, which learned potentials quenched from the melt and DFT then relaxed. One cell's values scatter about the glass's. Springs kept the hot anions from pairing. So fast a quench leaves more disorder than a real glass has, and the composition may really crystallise or unmix. VASP then calculated the cells in r²SCAN+rVV10 at one k-point, without spin. A cell counts as relaxed if no force is over 0.15 eV/Å. A learned potential proposes how the ions follow a strain or a field, and directions in which it slides are pinned. That can leave one cell's modulus a fifth too high. The moduli are Voigt's averages, an upper bound. Neighbours are counted within 1.32 times the cation's usual distance to its three nearest anions, and their means are over the cations. The mean bond length averages each kind of bond's median. The formation energy is from the elements' crystals and molecules, whose runs had their own cutoff and k-meshes, with no correction. The electrons' responses are plain r²SCAN's. The spectrum is of independent electrons on a finer mesh, with the empty bands raised by HSE06's shift. Tauc's line is fitted where α is 30,000 to 200,000 per cm, and no gap is given where it ends well below the cells' lowest transitions. The index is at 633 nm, from ε∞ in a finite field, with that spectrum's dispersion.", "check_against_measurements": {"summary": "Against measurements on dense films and bulk glasses of oxides and oxynitrides, this method's mean error, and its root-mean-square error in a change, were: density 1% low and 5% (45 cases); Young's modulus 18% low and 21% (29 cases); index 1% high and 3% (34 cases); dielectric constant κ 3% low and 37% (76 cases); Tauc gap 13% low and 23% (31 cases, and 1 with no value). Over amorphous materials of all sorts, they were 1% high and 2% for 50 bond lengths, and 1% high and 13% for 53 coordination numbers. No formation energy or thermal conductivity was compared.", "properties": {"density": {"bar": "met", "least_change_taken_as_resolved": "12%"}, "Young's modulus": {"bar": "missed, with an error in a change of 21% (23% among films), against a bar of 11% and 64% for predicting no change", "least_change_taken_as_resolved": "26%"}, "refractive index": {"bar": "missed, with an error in a change of 4.1% among films, against a bar of 3.5% and 19% for predicting no change", "least_change_taken_as_resolved": "7%"}, "dielectric constant κ": {"bar": "missed, with an error in a change of 37% (45% among films), against a bar of 15% and 90% for predicting no change", "least_change_taken_as_resolved": "57%"}, "Tauc gap": {"bar": "missed, with an error in a change of 23%, against a bar of 9% and 39% for predicting no change", "least_change_taken_as_resolved": "26%"}, "mean bond length": {"bar": "missed, with an error in a change of 2.7% among films, against a bar of 2% and 22% for predicting no change", "least_change_taken_as_resolved": "4%"}, "mean coordination number": {"bar": "missed, with an error in a change of 13% (15% among films), against a bar of 10% and 69% for predicting no change", "least_change_taken_as_resolved": "17%"}}}, "atoms_in_the_cell": {"Hf": 35, "N": 27, "O": 34, "Sc": 3}, "density_g_per_cm3": 9.86, "youngs_modulus_gpa": 167.151, "mean_coordination": 5.868, "mean_bond_length_angstrom": 2.124, "formation_energy_ev_per_atom": -2.826, "static_dielectric_constant": 26.451, "refractive_index": 2.46, "tauc_gap_ev": 3.402, "bulk_modulus_gpa": 156.637, "shear_modulus_gpa": 63.212, "electronic_dielectric_constant": 5.709, "hse06_gap_between_levels_at_gamma_ev": 3.507, "failures": [], "structure_from_the_learned_potential": {"cubic_cell_side_angstrom": 10.735, "positions_angstrom": {"Hf": [[9.92, 5.649, 3.912], [0.376, 2.994, 0.924], [3.802, 2.766, 6.456], [5.782, 10.267, 6.216], [9.172, 5.853, 10.183], [3.217, 0.554, 4.244], [10.142, 2.813, 7.986], [1.456, 0.615, 9.228], [0.377, 8.455, 4.283], [5.673, 2.708, 4.005], [8.713, 2.452, 4.836], [4.815, 0.565, 1.338], [7.965, 3.799, 2.187], [7.717, 10.579, 3.611], [8.03, 0.613, 0.243], [6.687, 8.393, 9.329], [5.855, 5.905, 0.577], [5.103, 8.616, 3.354], [8.191, 0.293, 7.893], [10.665, 0.247, 5.91], [7.85, 4.807, 6.679], [3.887, 3.836, 1.714], [4.655, 0.417, 9.103], [2.614, 8.91, 6.623], [2.082, 9.838, 1.131], [8.039, 7.971, 5.838], [6.637, 3.2, 9.697], [2.358, 5.961, 4.36], [1.714, 6.191, 0.998], [0.279, 6.137, 7.063], [5.83, 5.61, 4.289], [10.365, 8.895, 9.676], [5.001, 5.838, 7.552], [3.086, 7.651, 9.367], [2.187, 4.123, 9.187]], "N": [[1.675, 9.186, 8.472], [7.37, 1.837, 3.225], [7.206, 9.09, 7.382], [4.888, 1.321, 5.403], [6.111, 1.396, 10.706], [7.606, 4.44, 0.193], [3.217, 0.443, 10.673], [10.361, 0.613, 7.904], [6.684, 9.037, 4.625], [5.144, 6.79, 9.414], [0.407, 10.495, 0.061], [7.556, 7.116, 10.682], [1.857, 6.078, 9.502], [9.315, 6.136, 5.921], [0.722, 2.554, 9.647], [0.946, 6.691, 3.073], [7.427, 4.127, 4.708], [9.805, 3.627, 3.352], [1.623, 10.185, 5.236], [1.421, 7.368, 5.784], [8.436, 9.824, 9.649], [4.234, 1.942, 2.701], [4.621, 4.289, 5.267], [5.83, 4.342, 2.519], [6.527, 6.407, 6.185], [1.201, 1.784, 2.368], [2.46, 8.038, 0.525]], "O": [[6.141, 10.104, 2.274], [9.678, 0.541, 4.056], [3.58, 7.21, 7.257], [2.206, 4.003, 0.527], [2.483, 4.317, 3.156], [2.403, 2.174, 5.246], [0.868, 4.239, 7.62], [8.382, 2.799, 6.85], [5.4, 9.573, 10.201], [3.784, 5.894, 1.348], [10.11, 7.592, 0.464], [9.971, 7.154, 8.561], [9.187, 7.847, 3.785], [3.682, 4.279, 7.872], [10.591, 2.312, 5.794], [4.146, 9.532, 5.071], [3.597, 9.955, 2.599], [3.165, 1.603, 8.157], [4.345, 9.786, 7.633], [6.208, 0.964, 7.897], [9.797, 9.148, 5.887], [0.832, 4.87, 5.151], [8.638, 10.015, 1.844], [9.144, 4.662, 8.469], [7.811, 0.514, 5.732], [8.506, 5.778, 2.421], [4.183, 6.929, 4.129], [8.362, 1.894, 9.311], [10.579, 4.973, 0.655], [9.258, 2.007, 1.131], [0.786, 9.534, 2.673], [4.937, 4.004, 10.589], [6.348, 4.293, 8.02], [6.2, 7.199, 2.352]], "Sc": [[1.017, 3.064, 4.049], [8.361, 7.767, 1.796], [10.445, 0.409, 2.174]]}}, "structure_relaxed_by_dft": {"cubic_cell_side_angstrom": 10.715, "positions_angstrom": {"Hf": [[9.904, 5.627, 3.91], [0.414, 2.979, 0.95], [3.803, 2.793, 6.424], [5.753, 10.273, 6.209], [9.171, 5.85, 10.175], [3.185, 0.574, 4.204], [10.135, 2.822, 7.973], [1.441, 0.624, 9.235], [0.363, 8.428, 4.282], [5.666, 2.702, 3.968], [8.694, 2.433, 4.829], [4.822, 0.514, 1.321], [7.988, 3.779, 2.144], [7.728, 10.53, 3.61], [8.03, 0.629, 0.261], [6.646, 8.396, 9.325], [5.849, 5.873, 0.592], [5.085, 8.611, 3.372], [8.163, 0.354, 7.875], [10.65, 0.24, 5.908], [7.841, 4.803, 6.647], [3.889, 3.795, 1.683], [4.635, 0.449, 9.086], [2.61, 8.901, 6.598], [2.075, 9.775, 1.133], [8.017, 7.972, 5.85], [6.625, 3.191, 9.647], [2.389, 5.922, 4.389], [1.724, 6.129, 1.042], [0.303, 6.101, 7.075], [5.839, 5.63, 4.22], [10.312, 8.897, 9.632], [4.996, 5.852, 7.521], [3.054, 7.617, 9.343], [2.226, 4.068, 9.16]], "N": [[1.656, 9.173, 8.45], [7.365, 1.797, 3.205], [7.191, 9.115, 7.381], [4.88, 1.344, 5.372], [6.105, 1.407, 10.696], [7.597, 4.431, 0.167], [3.199, 0.43, 10.657], [10.329, 0.613, 7.916], [6.649, 9.037, 4.65], [5.121, 6.792, 9.389], [0.395, 10.469, 0.084], [7.512, 7.097, 10.668], [1.828, 6.025, 9.477], [9.321, 6.124, 5.912], [0.705, 2.552, 9.646], [0.934, 6.67, 3.098], [7.401, 4.105, 4.695], [9.814, 3.603, 3.343], [1.607, 10.144, 5.202], [1.42, 7.346, 5.775], [8.387, 9.834, 9.632], [4.227, 1.923, 2.68], [4.529, 4.322, 5.162], [5.847, 4.319, 2.46], [6.53, 6.402, 6.155], [1.256, 1.744, 2.404], [2.432, 7.974, 0.524]], "O": [[6.159, 10.039, 2.264], [9.672, 0.523, 4.055], [3.558, 7.198, 7.237], [2.219, 3.974, 0.506], [2.408, 4.351, 3.056], [2.38, 2.144, 5.262], [0.921, 4.188, 7.586], [8.362, 2.781, 6.855], [5.388, 9.588, 10.228], [3.799, 5.872, 1.346], [10.042, 7.585, 0.453], [9.928, 7.158, 8.543], [9.121, 7.86, 3.794], [3.693, 4.307, 7.817], [10.558, 2.309, 5.801], [4.126, 9.557, 5.068], [3.593, 9.919, 2.583], [3.154, 1.67, 8.19], [4.339, 9.775, 7.646], [6.173, 1.044, 7.882], [9.782, 9.129, 5.896], [0.843, 4.855, 5.16], [8.65, 9.993, 1.834], [9.168, 4.675, 8.434], [7.817, 0.523, 5.723], [8.499, 5.763, 2.402], [4.17, 6.942, 4.143], [8.351, 1.912, 9.324], [10.553, 4.946, 0.688], [9.273, 2.022, 1.143], [0.799, 9.503, 2.678], [4.897, 3.971, 10.524], [6.335, 4.299, 7.978], [6.179, 7.141, 2.411]], "Sc": [[1.022, 3.061, 4.067], [8.357, 7.759, 1.791], [10.447, 0.399, 2.184]]}}, "run_times": ["melt and quench on the learned potential PET-MAD-S 1.6 (with VASP's single points, to correct its pressure), 6 runs (99 to 104 atoms): 7,464 to 16,432 s each on 4 vCPUs (AMD EPYC).", "r²SCAN+rVV10 relaxation in VASP, 6 runs (99 to 104 atoms): 815 to 1,812 s each on 16 vCPUs (AMD EPYC, Intel Xeon).", "r²SCAN response to a field in VASP, 4 runs (99 to 104 atoms): 2,470 to 3,361 s each on 16 vCPUs (AMD EPYC).", "r²SCAN+rVV10 force constants in VASP, 4 runs (99 to 104 atoms): 799 to 1,242 s each on 16 vCPUs (AMD EPYC).", "r²SCAN+rVV10 elastic constants in VASP, 6 runs (99 to 104 atoms): 1,157 to 3,549 s each on 16 vCPUs (AMD EPYC, Intel Xeon).", "HSE06 levels in VASP, 4 runs (99 to 104 atoms): 337 to 541 s each on 16 vCPUs (AMD EPYC).", "r²SCAN optical spectrum in VASP, 4 runs (99 to 104 atoms): 755 to 1,254 s each on 16 vCPUs (AMD EPYC, Intel Xeon)."]}